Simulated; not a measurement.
{"formula": "SrMgPdGa", "space_group": "R3m", "property": "plasma frequency and Fermi velocity", "method": {"name": "r²SCAN", "program": "The DFT code and BoltzTraP2 26.3.1", "known_error": "In our tests on 28 metals, its plasma frequencies missed the measured ones by 13% in the median and were mostly too high, most of all in the magnets Fe and FeSn, at 1.7 and 2.6 times the measured."}, "notes": ["BoltzTraP2 interpolated the bands from 264 irreducible k-points. The sums over the Fermi surface are at 300 K, without spin–orbit coupling. The plasma frequency is Drude's, unscreened. All electrons are taken to have one mean free path λ, which isn't calculated. Correlations that make electrons heavier are left out.", "These are the figures of the magnetic order that is given, and can change much with that order."], "caution": "The crystal's structure or ground state is in some doubt; see the notes after the results.", "values": {"plasma_frequency_eV": 4.49, "rms_fermi_velocity_1e5_m_per_s": 6.67, "resistivity_times_mean_free_path_1e-16_ohm_m2": 17.9, "lowest_plasma_frequency_eV": 2.43, "highest_plasma_frequency_eV": 5.23, "resistivity_times_mean_free_path_along_best_axis_1e-16_ohm_m2": 13.9, "resistivity_times_mean_free_path_along_worst_axis_1e-16_ohm_m2": 42.2, "spin_polarisation_of_current_percent": -15}, "structure": {"cell": {"a": 4.571, "c": 16.447}, "sites": [["Sr", "3a", 0, 0, 0], ["Mg", "3a", 0, 0, 0.4871], ["Pd", "3a", 0, 0, 0.8167], ["Ga", "3a", 0, 0, 0.1965]], "relaxed_in": "r²SCAN", "starting_structure": "a calculated one from the Alexandria database"}, "ground_state": {"method": "r²SCAN", "program": "dft", "energy_above_hull_meV_per_atom": 70, "magnetic_order": "ferromagnetic"}, "notes_on_the_results": {"notes": ["The plasma frequency is 5.23 eV in the ab plane and 2.43 along c, with a root mean square of 4.49.", "The resistivity times λ is 13.9 × 10⁻¹⁶ Ω m² in the ab plane and 42.2 along c, with a harmonic mean of 17.9.", "The mean plasma frequency is 2.92 eV for the majority spin and 3.41 eV for the minority spin, which add in squares. In these sums the two spins have 0.12 and 0.31 states per eV and atom, with root-mean-square velocities of 8.20 and 5.97 × 10⁵ m/s. With one relaxation time, the current's spin polarisation is 15%, in favour of the minority spin.", "The remaining notes are on the crystal's structure and ground state.", "DFT often gives a metal weak moments that the real one lacks, so this one's may not be real."]}, "run_times": {"this_property": ["r²SCAN single point with band energies, 3 runs (4 atoms, 2,560 k-points, spin-polarised): from 20 s (bands at 80 k-points) to 27 s (bands at 320 k-points) on 16 vCPUs (AMD EPYC), summing to 70 s.", "BoltzTraP2, band interpolation and Boltzmann transport, 2 runs (4 atoms, 6 bands): 14 s (80 irreducible k-points) and 16 s (264 irreducible k-points) on 4 vCPUs (Intel Xeon).", "Together these used 21 vCPU-minutes."]}}